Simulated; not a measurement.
{"formula": "Sm2ThS5", "space_group": "Pnma", "property": "infrared spectrum", "method": {"name": "r²SCAN, from the harmonic vibrations at Γ and the Born charges", "program": "our DFT code", "known_error": "In our tests of r²SCAN on 200 measured infrared and Raman lines of 41 crystals, half of the frequencies were within 1.6% and nine in ten within 7%, soft ones worst, but no intensity was compared with a measurement; none of those tests used our PAW files with 4f in the core."}, "notes": ["By symmetry, the optical modes are 14Ag + 10B1g + 14B2g + 10B3g, seen in Raman spectra alone; 13B1u + 9B2u + 13B3u, seen in infrared spectra alone; and 10Au, seen in neither.", "Only a few kinds of bond are examined in naming a mode's motion, so it may also stretch others.", "The lines are at their harmonic, transverse frequencies. Stability away from Γ wasn't calculated. Intensities are areas, averaged over directions and for a mole of the formula as it's written. A relative one has the largest as 100, and is null where symmetry forbids the line. Brackets give the direction of the field that is absorbed. Only the main shares of the kinetic energy are given.", "The values leave out spin–orbit coupling.", "The remaining notes are on the crystal's structure and ground state.", "Sm is calculated as trivalent, with its 4f electrons held in the core, so their moment and levels are left out. Its PAW file is pslibrary's, regenerated with an added f projector that was set by agreement with VASP.", "Sm's empty 4f level may really lie below the conduction band, and narrow the gap.", "The gap in r²SCAN is typically 20 to 30% too narrow, by our tests.", "The ground state's values with spin–orbit coupling are our DFT code's without it, plus the changes that VASP finds in r²SCAN, since our DFT code can't add it with our PAW files that hold 4f electrons in the core."], "structure": {"cell": {"a": 12.027, "b": 8.163, "c": 7.53}, "sites": [["Sm", "8d", 0.1791, 0.0013, 0.0139], ["Th", "4c", 0.4911, 0.25, 0.0777], ["S", "4c", 0.2179, 0.25, 0.2958], ["S", "4c", 0.3145, 0.25, 0.8246], ["S", "4c", 0.4993, 0.25, 0.4613], ["S", "8d", 0.1034, 0.0435, 0.6603]], "relaxed_in": "r²SCAN", "starting_structure": "a calculated one from the Materials Project"}, "values": {"infrared_active_lines": 35, "strongest_line_cm-1": 163, "its_intensity_km_per_mol": 853, "total_intensity_km_per_mol": 4345, "highest_polar_longitudinal_frequency_cm-1": 351, "lines": [{"frequency_cm-1": 55, "symmetry": "Au", "relative_intensity": null, "raman_active": false, "kinetic_energy": "Sm 74%"}, {"frequency_cm-1": 56, "symmetry": "B3g", "relative_intensity": null, "raman_active": true, "kinetic_energy": "Sm 93%"}, {"frequency_cm-1": 57, "symmetry": "B1g", "relative_intensity": null, "raman_active": true, "kinetic_energy": "Sm 90%"}, {"frequency_cm-1": 60, "symmetry": "B2g", "relative_intensity": null, "raman_active": true, "kinetic_energy": "Th 76%"}, {"frequency_cm-1": 62, "symmetry": "Ag", "relative_intensity": null, "raman_active": true, "kinetic_energy": "Sm 70%, Th 20%"}, {"frequency_cm-1": 64, "symmetry": "Au", "relative_intensity": null, "raman_active": false, "kinetic_energy": "Th 61%, Sm 30%"}, {"frequency_cm-1": 68, "symmetry": "B3u (∥ a)", "relative_intensity": 0, "raman_active": false, "kinetic_energy": "Th 73%, Sm 15%"}, {"frequency_cm-1": 69, "symmetry": "B2u (∥ b)", "relative_intensity": 6, "raman_active": false, "kinetic_energy": "Sm 64%, Th 31%"}, {"frequency_cm-1": 70, "symmetry": "B1u (∥ c)", "relative_intensity": 1, "raman_active": false, "kinetic_energy": "Th 48%, Sm 45%"}, {"frequency_cm-1": 75, "symmetry": "Au", "relative_intensity": null, "raman_active": false, "kinetic_energy": "Sm 78%"}, {"frequency_cm-1": 77, "symmetry": "B3g", "relative_intensity": null, "raman_active": true, "kinetic_energy": "Sm 76%"}, {"frequency_cm-1": 79, "symmetry": "B1g", "relative_intensity": null, "raman_active": true, "kinetic_energy": "Sm 88%"}, {"frequency_cm-1": 80, "symmetry": "Ag", "relative_intensity": null, "raman_active": true, "kinetic_energy": "Th 84%"}, {"frequency_cm-1": 85, "symmetry": "B2g", "relative_intensity": null, "raman_active": true, "kinetic_energy": "Th 87%"}, {"frequency_cm-1": 85, "symmetry": "B2u (∥ b)", "relative_intensity": 0, "raman_active": false, "kinetic_energy": "Sm 81%, Th 15%"}, {"frequency_cm-1": 86, "symmetry": "Ag", "relative_intensity": null, "raman_active": true, "kinetic_energy": "Th 55%, Sm 36%"}, {"frequency_cm-1": 88, "symmetry": "B1g", "relative_intensity": null, "raman_active": true, "kinetic_energy": "Sm 97%"}, {"frequency_cm-1": 90, "symmetry": "B3g", "relative_intensity": null, "raman_active": true, "kinetic_energy": "Sm 64%, Th 24%"}, {"frequency_cm-1": 91, "symmetry": "Au", "relative_intensity": null, "raman_active": false, "kinetic_energy": "Sm 94%"}, {"frequency_cm-1": 98, "symmetry": "B1u (∥ c)", "relative_intensity": 1, "raman_active": false, "kinetic_energy": "Sm 68%, Th 28%"}, {"frequency_cm-1": 98, "symmetry": "Ag", "relative_intensity": null, "raman_active": true, "kinetic_energy": "Sm 81%, Th 18%"}, {"frequency_cm-1": 100, "symmetry": "B2g", "relative_intensity": null, "raman_active": true, "kinetic_energy": "Sm 81%, S 16%"}, {"frequency_cm-1": 107, "symmetry": "B1u (∥ c)", "relative_intensity": 1, "raman_active": false, "kinetic_energy": "Sm 49%, Th 41%"}, {"frequency_cm-1": 114, "symmetry": "B2u (∥ b)", "relative_intensity": 1, "raman_active": false, "kinetic_energy": "Sm 95%"}, {"frequency_cm-1": 114, "symmetry": "B3u (∥ a)", "relative_intensity": 0, "raman_active": false, "kinetic_energy": "Th 55%, Sm 41%"}, {"frequency_cm-1": 120, "symmetry": "B1u (∥ c)", "relative_intensity": 2, "raman_active": false, "kinetic_energy": "Sm 75%, Th 22%"}, {"frequency_cm-1": 121, "symmetry": "B2g", "relative_intensity": null, "raman_active": true, "kinetic_energy": "Sm 85%"}, {"frequency_cm-1": 123, "symmetry": "Ag", "relative_intensity": null, "raman_active": true, "kinetic_energy": "Sm 83%"}, {"frequency_cm-1": 123, "symmetry": "B1g", "relative_intensity": null, "raman_active": true, "kinetic_energy": "Th 84%"}, {"frequency_cm-1": 125, "symmetry": "B3u (∥ a)", "relative_intensity": 0, "raman_active": false, "kinetic_energy": "Sm 78%, S 16%"}, {"frequency_cm-1": 133, "symmetry": "B3g", "relative_intensity": null, "raman_active": true, "kinetic_energy": "Sm 49%, S 28%, Th 23%"}, {"frequency_cm-1": 138, "symmetry": "B2g", "relative_intensity": null, "raman_active": true, "kinetic_energy": "Sm 86%"}, {"frequency_cm-1": 144, "symmetry": "Au", "relative_intensity": null, "raman_active": false, "kinetic_energy": "S 82%, Sm 17%", "motion": "stretches Sm–S"}, {"frequency_cm-1": 150, "symmetry": "B3u (∥ a)", "relative_intensity": 3, "raman_active": false, "kinetic_energy": "Sm 84%"}, {"frequency_cm-1": 150, "symmetry": "B1g", "relative_intensity": null, "raman_active": true, "kinetic_energy": "S 82%, Sm 18%", "motion": "stretches Sm–S"}, {"frequency_cm-1": 152, "symmetry": "B3g", "relative_intensity": null, "raman_active": true, "kinetic_energy": "S 94%", "motion": "stretches Sm–S"}, {"frequency_cm-1": 153, "symmetry": "B2u (∥ b)", "relative_intensity": 39, "raman_active": false, "kinetic_energy": "S 92%", "motion": "stretches Sm–S"}, {"frequency_cm-1": 156, "symmetry": "Ag", "relative_intensity": null, "raman_active": true, "kinetic_energy": "S 95%", "motion": "stretches Sm–S"}, {"frequency_cm-1": 163, "symmetry": "B3u (∥ a)", "relative_intensity": 100, "raman_active": false, "kinetic_energy": "S 79%, Sm 18%", "motion": "stretches Sm–S"}, {"frequency_cm-1": 165, "symmetry": "B2g", "relative_intensity": null, "raman_active": true, "kinetic_energy": "S 88%", "motion": "stretches Sm–S"}, {"frequency_cm-1": 166, "symmetry": "B1u (∥ c)", "relative_intensity": 56, "raman_active": false, "kinetic_energy": "S 90%", "motion": "stretches Sm–S"}, {"frequency_cm-1": 167, "symmetry": "B2u (∥ b)", "relative_intensity": 57, "raman_active": false, "kinetic_energy": "S 92%", "motion": "stretches Sm–S"}, {"frequency_cm-1": 167, "symmetry": "Au", "relative_intensity": null, "raman_active": false, "kinetic_energy": "S 93%", "motion": "stretches Sm–S"}, {"frequency_cm-1": 168, "symmetry": "B3g", "relative_intensity": null, "raman_active": true, "kinetic_energy": "S 67%, Th 27%", "motion": "stretches Sm–S"}, {"frequency_cm-1": 174, "symmetry": "B1g", "relative_intensity": null, "raman_active": true, "kinetic_energy": "S 99%", "motion": "stretches Sm–S"}, {"frequency_cm-1": 175, "symmetry": "Ag", "relative_intensity": null, "raman_active": true, "kinetic_energy": "S 90%", "motion": "stretches Sm–S"}, {"frequency_cm-1": 179, "symmetry": "B3u (∥ a)", "relative_intensity": 17, "raman_active": false, "kinetic_energy": "S 81%", "motion": "stretches Sm–S"}, {"frequency_cm-1": 185, "symmetry": "Au", "relative_intensity": null, "raman_active": false, "kinetic_energy": "S 99%", "motion": "stretches Sm–S"}, {"frequency_cm-1": 188, "symmetry": "B2u (∥ b)", "relative_intensity": 46, "raman_active": false, "kinetic_energy": "S 94%", "motion": "stretches Sm–S"}, {"frequency_cm-1": 188, "symmetry": "B2g", "relative_intensity": null, "raman_active": true, "kinetic_energy": "S 93%", "motion": "stretches Sm–S"}, {"frequency_cm-1": 190, "symmetry": "B3u (∥ a)", "relative_intensity": 8, "raman_active": false, "kinetic_energy": "S 89%", "motion": "stretches Sm–S"}, {"frequency_cm-1": 191, "symmetry": "B3g", "relative_intensity": null, "raman_active": true, "kinetic_energy": "S 95%", "motion": "stretches Sm–S"}, {"frequency_cm-1": 192, "symmetry": "B1u (∥ c)", "relative_intensity": 6, "raman_active": false, "kinetic_energy": "S 93%"}, {"frequency_cm-1": 206, "symmetry": "Ag", "relative_intensity": null, "raman_active": true, "kinetic_energy": "S 97%", "motion": "stretches Sm–S"}, {"frequency_cm-1": 209, "symmetry": "B2u (∥ b)", "relative_intensity": 0, "raman_active": false, "kinetic_energy": "S 96%", "motion": "stretches Sm–S"}, {"frequency_cm-1": 210, "symmetry": "B1u (∥ c)", "relative_intensity": 44, "raman_active": false, "kinetic_energy": "S 92%"}, {"frequency_cm-1": 214, "symmetry": "Ag", "relative_intensity": null, "raman_active": true, "kinetic_energy": "S 94%"}, {"frequency_cm-1": 215, "symmetry": "B1g", "relative_intensity": null, "raman_active": true, "kinetic_energy": "S 96%", "motion": "stretches Sm–S"}, {"frequency_cm-1": 217, "symmetry": "B2g", "relative_intensity": null, "raman_active": true, "kinetic_energy": "S 97%"}, {"frequency_cm-1": 225, "symmetry": "B1u (∥ c)", "relative_intensity": 22, "raman_active": false, "kinetic_energy": "S 94%", "motion": "stretches Sm–S"}, {"frequency_cm-1": 232, "symmetry": "Ag", "relative_intensity": null, "raman_active": true, "kinetic_energy": "S 99%", "motion": "stretches Th–S"}, {"frequency_cm-1": 235, "symmetry": "B3u (∥ a)", "relative_intensity": 4, "raman_active": false, "kinetic_energy": "S 99%", "motion": "stretches Th–S"}, {"frequency_cm-1": 236, "symmetry": "B3g", "relative_intensity": null, "raman_active": true, "kinetic_energy": "S 96%", "motion": "stretches Sm–S"}, {"frequency_cm-1": 236, "symmetry": "B1u (∥ c)", "relative_intensity": 11, "raman_active": false, "kinetic_energy": "S 97%", "motion": "stretches Sm–S"}, {"frequency_cm-1": 237, "symmetry": "B2g", "relative_intensity": null, "raman_active": true, "kinetic_energy": "S 92%"}, {"frequency_cm-1": 237, "symmetry": "B3u (∥ a)", "relative_intensity": 25, "raman_active": false, "kinetic_energy": "S 92%", "motion": "stretches Th–S"}, {"frequency_cm-1": 240, "symmetry": "B1g", "relative_intensity": null, "raman_active": true, "kinetic_energy": "S 99%", "motion": "stretches Sm–S"}, {"frequency_cm-1": 240, "symmetry": "Au", "relative_intensity": null, "raman_active": false, "kinetic_energy": "S 97%", "motion": "stretches Sm–S"}, {"frequency_cm-1": 244, "symmetry": "B1u (∥ c)", "relative_intensity": 4, "raman_active": false, "kinetic_energy": "S 97%", "motion": "stretches Th–S"}, {"frequency_cm-1": 245, "symmetry": "Ag", "relative_intensity": null, "raman_active": true, "kinetic_energy": "S 95%", "motion": "stretches Th–S"}, {"frequency_cm-1": 250, "symmetry": "B2g", "relative_intensity": null, "raman_active": true, "kinetic_energy": "S 94%", "motion": "stretches Th–S"}, {"frequency_cm-1": 260, "symmetry": "B3u (∥ a)", "relative_intensity": 5, "raman_active": false, "kinetic_energy": "S 98%", "motion": "stretches Th–S"}, {"frequency_cm-1": 263, "symmetry": "B1u (∥ c)", "relative_intensity": 0, "raman_active": false, "kinetic_energy": "S 99%"}, {"frequency_cm-1": 267, "symmetry": "Ag", "relative_intensity": null, "raman_active": true, "kinetic_energy": "S 99%", "motion": "stretches Sm–S"}, {"frequency_cm-1": 274, "symmetry": "B2u (∥ b)", "relative_intensity": 10, "raman_active": false, "kinetic_energy": "S 97%", "motion": "stretches Sm–S and Th–S"}, {"frequency_cm-1": 274, "symmetry": "Au", "relative_intensity": null, "raman_active": false, "kinetic_energy": "S 91%", "motion": "stretches Th–S"}, {"frequency_cm-1": 276, "symmetry": "B2g", "relative_intensity": null, "raman_active": true, "kinetic_energy": "S 94%", "motion": "stretches Sm–S"}, {"frequency_cm-1": 282, "symmetry": "B2u (∥ b)", "relative_intensity": 21, "raman_active": false, "kinetic_energy": "S 93%", "motion": "stretches Th–S"}, {"frequency_cm-1": 285, "symmetry": "B2g", "relative_intensity": null, "raman_active": true, "kinetic_energy": "S 97%", "motion": "stretches Th–S"}, {"frequency_cm-1": 285, "symmetry": "B1g", "relative_intensity": null, "raman_active": true, "kinetic_energy": "S 93%", "motion": "stretches Th–S"}, {"frequency_cm-1": 288, "symmetry": "B3g", "relative_intensity": null, "raman_active": true, "kinetic_energy": "S 91%", "motion": "stretches Th–S"}, {"frequency_cm-1": 292, "symmetry": "B3u (∥ a)", "relative_intensity": 4, "raman_active": false, "kinetic_energy": "S 96%"}, {"frequency_cm-1": 294, "symmetry": "Au", "relative_intensity": null, "raman_active": false, "kinetic_energy": "S 98%", "motion": "stretches Sm–S and Th–S"}, {"frequency_cm-1": 297, "symmetry": "B3g", "relative_intensity": null, "raman_active": true, "kinetic_energy": "S 98%", "motion": "stretches Sm–S and Th–S"}, {"frequency_cm-1": 300, "symmetry": "B3u (∥ a)", "relative_intensity": 5, "raman_active": false, "kinetic_energy": "S 98%", "motion": "stretches Sm–S"}, {"frequency_cm-1": 304, "symmetry": "B2g", "relative_intensity": null, "raman_active": true, "kinetic_energy": "S 97%", "motion": "stretches Th–S"}, {"frequency_cm-1": 310, "symmetry": "B1g", "relative_intensity": null, "raman_active": true, "kinetic_energy": "S 95%", "motion": "stretches Sm–S and Th–S"}, {"frequency_cm-1": 310, "symmetry": "Ag", "relative_intensity": null, "raman_active": true, "kinetic_energy": "S 97%", "motion": "stretches Th–S"}, {"frequency_cm-1": 322, "symmetry": "B2g", "relative_intensity": null, "raman_active": true, "kinetic_energy": "S 98%", "motion": "stretches Th–S and Sm–S"}, {"frequency_cm-1": 327, "symmetry": "B1u (∥ c)", "relative_intensity": 8, "raman_active": false, "kinetic_energy": "S 91%", "motion": "stretches Th–S and Sm–S"}, {"frequency_cm-1": 335, "symmetry": "Ag", "relative_intensity": null, "raman_active": true, "kinetic_energy": "S 99%", "motion": "stretches Th–S and Sm–S"}, {"frequency_cm-1": 339, "symmetry": "B3u (∥ a)", "relative_intensity": 0, "raman_active": false, "kinetic_energy": "S 99%", "motion": "stretches Th–S"}, {"frequency_cm-1": 346, "symmetry": "B1u (∥ c)", "relative_intensity": 3, "raman_active": false, "kinetic_energy": "S 100%", "motion": "stretches Th–S"}]}, "ground_state": {"method": "r²SCAN", "program": "our DFT code", "energy_above_hull_meV_per_atom": 9, "magnetic_order_without_4f_moments": "none"}, "notes_on_the_results": {"notes": ["The Born charges, as means over directions and each element's atoms, are 4.06 for Sm, 5.27 for Th and −2.68 for S. A line's dipole needn't follow from the mean Born charges, since their principal values run from −3.29 to −1.96 for S."]}, "run_times": {"this_property": ["Our DFT code, r²SCAN DFPT Γ-point phonons, permittivity and Born charges with their ground state (32 atoms, 24 k-points, 144-point k-mesh for the field's response in a reduced basis): 34 min on 16 vCPUs (Intel Xeon)."]}}